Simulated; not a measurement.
{"formula": "YAg3Sc2Se6", "space_group": "C2/m", "property": "lattice thermal conductivity", "of": {"temperature_K": 300}, "method": {"name": "the phonons' Boltzmann equation with three-phonon, four-phonon and isotope scattering, and wave-like tunnelling between branches, on forces from r²SCAN", "program": "The DFT code, phono3py 4.13 and FourPhonon 1.3, with our own scripts for the force constants", "known_error": "In our tests near 300 K, some in PBEsol, crystals that were too anharmonic for this method or had imaginary modes came out at 0.3 to 4 times the measured value."}, "notes": ["Y and Sc are ordered here on sites with like surroundings, over which a real sample may mix them at random. The conductivity is the ordered model's. Scattering by disorder is left out, so the disordered alloy's may be several times lower, above all where it mixes unlike masses.", "An element's sites are numbered in the order in which the structure lists them.", "Wavevectors q are in the reciprocal axes of the conventional cell. After ≡ comes the shortest equivalent one.", "The remaining notes are on the crystal's structure and ground state.", "r²SCAN puts Cu's and Ag's filled d levels too high, so such a compound's gap is typically 0.6 to 1.1 eV too narrow, and can close."], "caution": "Some of these results are doubtful; see the notes after them.", "structure": {"cell": {"a": 6.938, "b": 12.028, "c": 6.929, "beta": 109.3}, "sites": [["Ag", "2a", 0, 0, 0], ["Ag", "4g", 0, 0.3396, 0], ["Y", "2d", 0, 0.5, 0.5], ["Sc", "4h", 0, 0.1681, 0.5], ["Se", "4i", 0.2307, 0, 0.7355], ["Se", "8j", 0.249, 0.1733, 0.2651]], "relaxed_in": "r²SCAN", "starting_structure": "a calculated one from the Alexandria database"}, "values": {"conductivity_W_per_m_K": null}, "ground_state": {"method": "r²SCAN", "program": "dft", "energy_above_hull_meV_per_atom": 42, "magnetic_order": "none"}, "notes_on_the_results": {"notes": ["The conductivity isn't settled, since at 300 K the calculated widths of its phonons are on average 30.7% of their frequencies, counting none as over 100%, and we trust this perturbation theory only up to 8%. Without four-phonon scattering, whose calculated rates are unsure once they are so high, the mean width would be 14.4%. The fitted force constants give no imaginary phonon.", "The solution itself came to 0.48 W/(m K), as a mean over directions. That and the figures below may be far off, and count as no values. In our tests, crystals that were too anharmonic mostly came out at 0.4 to 0.9 times their measured conductivities, but CuI at 4 times. The force constants were fitted to the forces in 118 randomly displaced supercells, with Born charges found by perturbation theory with r²SCAN.", "By direction, the solution came to 0.58 W/(m K) along a, 0.56 along b and 0.33 along c, and its principal values are 0.30, 0.56 and 0.58. The lowest lies 1° from the normal to a and b.", "The heat capacity is 1.76 MJ/(m³ K). In displacements as large as classical thermal motion's, the cubic forces are 24% of the harmonic ones. The strongest bonds set that figure, which says little of a loosely held atom. Over all the modes, most of which carry little heat, the phonons' widths are on average 30.7% of their frequencies, and would be 14.4% without four-phonon scattering. Four-phonon collisions make 27% of the scattering of those that carry the heat.", "Half of the heat is carried by phonons below 140 cm⁻¹, and nine tenths below 235, in a spectrum that reaches 268. Half is carried by free paths of over 0.54 nm, in modes that hold 8.5% of the heat capacity. Half is carried by phonons that are faster than 1.6 km/s, and half by those that live longer than 0.36 ps. These medians follow whichever modes still carry the heat, so more scattering can raise them.", "By frequency, in steps of 25 cm⁻¹ from zero, the shares of the heat are 11, 6, 9, 12, 10, 5, 8, 10, 14 and 14%, with 3% above 250. By branch, counted from the lowest at each wavevector, the first 6 carry 5, 6, 2, 1, 1 and 1%, and the other 30 together 85%.", "These are the 8 modes with the largest shares of the heat on this mesh of 810 wavevectors, each with its number of equivalent wavevectors, its frequency, speed and lifetime, and their joint share: branch 2 at q = (1/9, 0, −1/9), ×2, 13 cm⁻¹, 2.0 km/s, 8.4 ps, 1.5%; branch 2 at q = (0, 1/5, 0), ×2, 13 cm⁻¹, 2.3 km/s, 3.4 ps, 0.8%; branch 1 at q = (1/9, 0, −1/9), ×2, 12 cm⁻¹, 2.1 km/s, 3.4 ps, 0.7%; branch 2 at q = (0, 1/5, 1/9), ×4, 15 cm⁻¹, 1.8 km/s, 2.5 ps, 0.6%; branch 2 at q = (1/9, 1/5, 0), ×4, 17 cm⁻¹, 2.0 km/s, 1.9 ps, 0.6%; branch 2 at q = (1/9, 0, 0), ×2, 13 cm⁻¹, 2.3 km/s, 2.6 ps, 0.6%; branch 3 at q = (0, 0, 1/9), ×2, 21 cm⁻¹, 3.5 km/s, 1.0 ps, 0.5%; branch 1 at q = (0, 1/5, 1/9), ×4, 15 cm⁻¹, 2.0 km/s, 1.4 ps, 0.4%. The modes nearest Γ also stand for the longer waves that the mesh misses, so their shares, and those of the lowest frequencies, depend on the mesh. The four-phonon rates are sampled at random, so the lifetime and share of a mode that is scattered mostly that way can be far off.", "It would be 23% higher without four-phonon scattering, the same with one isotope of each element, and the same by relaxation times. Tunnelling between modes gives 67% of it, or 0.32 W/(m K), which is left out of the shares of the heat above. In grains of 100 nm, whose walls scatter every phonon, it is 0.48 W/(m K), or 100% as much. That includes 0.32 W/(m K) of tunnelling, which was calculated again with the walls' scattering added to the modes' widths. Of the heat in those grains, tunnelling aside, half is carried below 141 cm⁻¹ and nine tenths below 235, and the lowest three branches carry 12%. With tunnelling, the conductivity within such a grain is 0.58 W/(m K) along a, 0.55 along b and 0.33 along c. Tunnelling isn't calculated again for the mean values without four-phonon scattering and with one isotope of each element, but is held at 0.32 W/(m K).", "By the fitted force constants, the lowest optical mode at Γ is 30 cm⁻¹, with 88% of its kinetic energy on Ag (64% on Ag1 and 24% on Ag2); and the lowest mode of the waves that double the cell, at the zone-boundary point q = (1, 0, 0) ≡ (0, 1, 0), is 12 cm⁻¹, with 77% of its kinetic energy on Ag (40% on Ag1 and 37% on Ag2) and 14% on Se. Under 40 cm⁻¹ the fit can be off by tens of cm⁻¹, and can hide a weak instability. A mode can be low because its atoms are heavy, so these shares needn't show which atom is held most loosely.", "At 300 K its phonons are strongly damped. Heat then also shifts their frequencies, which is left out, and can change the value by a third or more.", "In its harmonic spectrum, by frozen waves, a mode at Γ or on the zone's boundary is too soft, beside the calculation's noise, to be sure of its frequency or that it's real."]}, "run_times": {"this_property": ["Drawing of randomly displaced supercells: 1 s on 4 vCPUs (AMD EPYC).", "r²SCAN single point, 110 runs: from 8 s (36 atoms, 12 k-points) to 57 s (48 atoms, 12 k-points) on 16 vCPUs, summing to 31 min.", "r²SCAN single point, 12 runs (36 atoms): from 33 s (2×2×2 k-mesh) to 50 s (9 k-points) on 4 vCPUs (Intel Xeon), summing to 8.7 min.", "r²SCAN DFPT permittivity and Born charges with their ground state (12 atoms, 4×4×4 k-mesh, further k-points of its own for the field's response): 44 s on 16 vCPUs (AMD EPYC).", "phono3py and FourPhonon, phonon Boltzmann transport with three-phonon scattering and randomly sampled four-phonon processes, after a fit of force constants to given forces (12 atoms, 810 three-phonon q-points): 7.8 min on 16 vCPUs (AMD EPYC).", "Together these used 11 vCPU-hours."]}}